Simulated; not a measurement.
{"formula": "Ba3RuO7", "space_group": "P4/mbm", "property": "surface energy and work function", "of": {"face": "(1 0 1)", "terminations": ["O, with BaRuO at 0.53 Å beneath it as cut", "O, with BaO at 0.12 Å beneath it as cut"]}, "method": {"name": "r²SCAN on a slab", "program": "dft", "known_error": "In our r²SCAN tests, work functions were 0.2 eV too low on average and up to 0.7 (37 faces of 16 crystals), and five elements' mean surface energies within 21% of measurement; compounds' are untested."}, "notes": ["The surface stress is rough: in our test on one face of a metal, it went from 0.8 to 1.9 N/m with the mesh and the thickness.", "The cut parts a slightly buckled plane of atoms, and a face that ends in the whole plane can have very different values.", "The cut breaks 25.4 Ba–O (2.68 to 2.89 Å) and 2.7 Ru–O (1.85 Å) bonds per nm², for the two new faces together.", "The slab's two sides differ, so its energy and stress are their means, and any pair of numbers is in the order of the terminations.", "The slab is bare and stoichiometric. A learned potential (PET-OMat) chose its cut and starting positions, from which r²SCAN relaxed it, with its middle held. A reconstruction may have been missed, and no other thickness was tried."], "caution": "Some of these results are doubtful; see the notes after them.", "values": {"mean_surface_energy_J_per_m2": 0.42, "work_function_eV": [4.92, 4.45], "mean_tensile_surface_stress_averaged_over_directions_N_per_m": 0.0, "outer_atoms_move_out_from_slab_middle_A": [{"O": -0.19}, {"O": -0.33}]}, "structure": {"cell": {"a": 7.775, "c": 5.684}, "sites": [["Ba", "2a", 0, 0, 0], ["Ba", "4h", 0.1816, 0.6816, 0.5], ["Ru", "2d", 0, 0.5, 0], ["O", "2b", 0, 0, 0.5], ["O", "4g", 0.1685, 0.6685, 0], ["O", "8k", 0.3821, 0.8821, 0.233]], "relaxed_in": "r²SCAN", "starting_structure": "a calculated one from the Alexandria database", "slab": {"atoms": 66, "thickness_A": 13.8, "surface_cell": {"a": 7.78, "b": 9.63, "gamma": 90.0}}}, "ground_state": {"method": "r²SCAN", "program": "dft", "energy_above_hull_meV_per_atom": 136, "magnetic_order": "none"}, "notes_on_the_results": {"notes": ["Relaxing forms new O–O bonds of 1.32 Å.", "It moves O atoms by up to 2.5 Å, so the values are of a face that has rearranged, and may no longer end as it was cut.", "Relaxed in a learned potential, the crystal itself gains a little by distorting, which may have lowered this surface energy by up to 0.02 J/m².", "The crystal has no moments, but the slab lies lower with spin, which was started as parallel moments on the O atoms that had paired up. No other start was tried. It ends with some spins opposed to the others, and a net moment of 1.7 μB. Within atomic spheres, the moments' sizes are 0.33 to 0.34 μB on 2 paired O, 0.15 to 0.86 μB on 4 other O and 0.20 to 0.70 μB on 5 Ru. Even atoms more than 3.5 Å below the faces have up to 0.43 μB, so the values may depend on the slab's thickness, or the crystal itself may gain by spin.", "Another cut of this face gives 0.58 J/m². That slab was run only without spin, so its energy may be too high.", "The remaining notes are on the crystal's structure and ground state.", "The ground state's bands, in r²SCAN, touch or overlap only slightly, and that functional can close a real gap."]}, "run_times": {"this_property": ["The learned potential PET-OMat, first guess at the structure, which DFT may not use (22 atoms): 10 s on 4 vCPUs (AMD EPYC).", "The learned potential PET-OMat, screening and relaxations of candidate slabs, 3 runs (at most 112 atoms): from 4.3 min (1 face) to 13 min (13 faces) on 16 vCPUs, summing to 25 min.", "r²SCAN relaxation in a fixed cell, 4 runs (cell with vacuum): from 64 s (44 atoms, 35 k-points, 6 steps) to 3.6 min (66 atoms, 20 k-points, 9 steps) on 16 vCPUs (AMD EPYC), summing to 8.4 min.", "r²SCAN single point, 5 runs: from 25 s (22 atoms, 630 k-points) to 2.0 min (66 atoms, 42 k-points, cell with vacuum) on 16 vCPUs (AMD EPYC), summing to 4.5 min.", "r²SCAN single point with band energies, 2 runs (cell with vacuum): 1.9 min (44 atoms, 70 k-points, bands at 22 k-points) and 2.9 min (66 atoms, 42 k-points, bands at 14 k-points) on 16 vCPUs (AMD EPYC).", "r²SCAN single point, 5 runs (cell with vacuum): from 77 s (44 atoms, 25 k-points) to 12 min (66 atoms, 42 k-points, spin-polarised) on 16 vCPUs (Intel Xeon), summing to 28 min.", "r²SCAN single point (44 atoms, 49 k-points, spin-polarised, cell with vacuum): 8.4 min on 4 vCPUs (Intel Xeon).", "r²SCAN relaxation in a fixed cell, 2 runs (spin-polarised, cell with vacuum, 10 steps): 4.3 min (44 atoms, 25 k-points) and 8.8 min (66 atoms, 20 k-points) on 16 vCPUs (Intel Xeon).", "Together these used 23 vCPU-hours.", "These runs were for 4 cuts of its faces together."]}}